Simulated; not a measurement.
{"subject": "Diffusion of one Si adatom on Si(111), with one CH₃ on each top Si atom", "series": ["Adatoms on Si(111), with one CH₃ on each top Si atom, in which the adatom changes"], "substrate": "The cell has C₉H₃₆Si₅₄ and one adatom, in 11.53 × 11.53 Å at 120°, and is 26.4 Å high. The slab was cut from the bulk crystal, with 3 bilayers and an H-capped back. The lowest bilayer and its H are held. Its lattice constants are r²SCAN+rVV10's. The clean slab was relaxed in each semilocal method, also from one random shake, which found nothing lower by over 0.02 eV.", "method": {"r²SCAN+rVV10": "Plane-wave PAW in the DFT code, with a cutoff of 510 eV (the middle of a smooth one), 2 × 2 k-points centred on Γ, Gaussian smearing of 0.01 eV extrapolated to zero, and a dipole correction. Spin is collinear, with a free moment. Each site and saddle is converged to 0.03 eV/Å on DFT's own forces, and each saddle's DFT curvature along its path is negative or nearly zero, unless a doubt says otherwise. Forces had an SCF tolerance of 1e-6 eV an atom, which is looser than the default. Each energy had the default, and the program's search for lower electronic states.", "rev-vdW-DF2": "Converged in the same way in the same cell, with a cutoff of 510 eV. Its points began at r²SCAN+rVV10's, and it had no search of its own for other sites or paths.", "PBEsol": "Converged in the same way in the same cell, with a cutoff of 510 eV. Its points began at r²SCAN+rVV10's, and it had no search of its own for other sites or paths.", "HSE06+D3(BJ)": "Single points on r²SCAN+rVV10's structures, at 510 eV, with the search for lower electronic states. D3 has its published weights, under which its coefficients can jump along a path, so the barriers are HSE06's without it. Only each route's highest saddle was repeated.", "search": "The learned potential PET-MAD-S v1.6.0 and then PET-OMat-S v1.0.0, corrected to this case's 434 r²SCAN+rVV10 points, proposed the structures. From 8 unlike places it found 84 sites and traced 158 paths between sites. Exchange with the surface's atoms isn't covered. Those counts may include copies that differ only by a turn of a methyl group. Every energy here is DFT's, but which sites a saddle joins, and the stability of each point in other directions, rest on that corrected potential. Two uncorrected potentials also relaxed starts on and between the surface's caps. DFT tried 4 proposals of theirs, which gave a site under the lowest until then. Routes that stop at a minimum beneath the surface weren't sought.", "left_out": "The energies have no zero-point or thermal part, and no spin–orbit coupling. The cell is neutral, and the surface has no defects but those named."}, "known_errors": ["Against 87 measured barriers on flat faces, mostly of metals, r²SCAN+rVV10's median error is 26% (0.08 eV), more often too high than too low, which misses our mark of 20%. Between cases that share an adatom or a substrate and differ by over 0.1 eV, it has the right order in 169 of 186 pairs, with a mean error of 47% of the mean difference. The measurements have errors too, and those of different laboratories sometimes differ severalfold. Only 9 of them aren't on metals (Ge(001), Si(001), TiO2(110), graphene), and there the median error is 31% (0.09 eV), or 26% in PBEsol.", "Against 26 measured adsorption energies of metal atoms, nearly all on metals, r²SCAN+rVV10's median error is 26% (0.53 eV; always guessing the measured median gives 15%), and it binds too strongly in 21. That misses our mark of 10%.", "A harder search from other starts, begun on another potential, was made for 19 random cases of this sort (4 slower ones, on the less symmetric faces above all, had not ended, and may do worse). It changed 1 of 18 barriers by over 0.03 eV (+0.12 eV), and 3 more had a value in only one of the searches. Rearranged structures are only met by chance, and it met one over 0.1 eV below the usual search's lowest in 4 of those cases. In one its lowest site was 0.1 eV (3%) lower.", "Thicker or wider slabs of this sort weren't tried with an adatom."], "meanings": "An adsorption energy is from the clean slab and the free atom, and is negative where the atom binds. A barrier for hopping is the highest saddle on the lowest route that was found from the adatom's lowest site to a copy of it, less that site's energy. A structure counts as rearranged, and not as a site, if an atom of the slab has left its place, or if the adatom lies over 2 Å below where it would touch the slab from above (by covalent radii). The capping C isn't counted in that height, so a site may lie between the caps or under them. At a site no such C has come off the slab. Hydrogen isn't counted in that height, and at a site the hydrogens may have turned, and one may have left its atom, by up to 4.2 Å.", "doubts": ["Some of these results are doubtful; see the notes after them."], "energies_eV": {"adsorption energy": {"r²SCAN+rVV10": -1.77, "rev-vdW-DF2": -1.829, "PBEsol": -2.031, "HSE06+D3(BJ)": -1.893}, "adsorption energy in the rearranged structure": {"r²SCAN+rVV10": -3.902}}, "not_found": ["r²SCAN+rVV10 has no barrier for hopping in the easiest direction, as its search ended with no route whose site and highest saddle it had both matched to converged ones."], "agreement_between_methods": ["The adsorption energy spans 0.261 eV among these 4 methods, or 14% of their mean size.", "They agree on the sign of each energy that more than one of them gives."], "sites_and_saddles_in_r²SCAN+rVV10": {"lowest site": {"nearest_neighbours_A": "1 H at 1.52, 1 C at 1.90", "height_over_the_clean_slab's_outermost_atom_A": 1.06, "most_displaced_atom_of_the_slab_but_any_H_that_keeps_its_bond": "H, by 1.71 Å, with its neighbours 1 Si at 1.52 Å", "adatom's_Bader_charge_e": 1.41, "adatom's_Hirshfeld_moment_muB": 0.0, "highest_filled_and_lowest_empty_level_at_the_sampled_k_points_from_the_vacuum_eV": {"r²SCAN+rVV10": [-4.27, -3.05], "HSE06+D3(BJ)": [-4.52, -2.86]}, "atoms_around_the_adatom_A": "Si 0.00 0.00 0.00; H 1.06 -1.05 0.28; C 0.91 0.91 -1.40; H -1.25 -1.37 -1.20; H 0.61 1.96 -1.27; H 1.98 0.84 -1.19; H -2.21 0.73 -0.99; H 0.00 -2.65 -1.14; C -1.01 -2.41 -1.49; H 2.47 -1.64 -1.07; Si 0.79 0.75 -3.31; C -3.19 0.81 -1.47; H -1.72 -3.04 -0.94; H -1.70 3.24 -1.05; H -3.79 -0.03 -1.11; C 2.81 -2.59 -1.48; H 2.18 -3.37 -1.06; H 4.03 -0.03 -1.05; H -0.12 4.03 -1.04; H 2.13 3.46 -0.98; H -3.65 1.73 -1.12"}, "rearranged structure": {"energy_over_the_lowest_site_eV": -2.132, "nearest_neighbours_A": "1 H at 1.48, 1 H at 1.49, 1 C at 1.89, 1 C at 1.90", "height_over_the_clean_slab's_outermost_atom_A": 0.53, "most_displaced_atom_of_the_slab_but_any_H_that_keeps_its_bond": "H, by 2.13 Å, with its neighbours 1 Si at 1.49 Å", "adatom's_Bader_charge_e": 2.83, "adatom's_Hirshfeld_moment_muB": 0.0, "highest_filled_and_lowest_empty_level_at_the_sampled_k_points_from_the_vacuum_eV": {"r²SCAN+rVV10": [-4.11, -2.89]}, "atoms_around_the_adatom_A": "Si 0.00 0.00 0.00; H -1.12 0.56 0.80; H 0.97 -0.51 1.01; C -0.64 -1.52 -0.93; C 0.87 1.42 -0.91; H 0.12 -2.28 -0.75; H 1.91 1.40 -0.57; H -1.53 -1.86 -0.40; H 0.46 2.35 -0.50; H -2.01 1.93 -0.52; H 2.68 -0.78 -0.52; Si 0.93 1.58 -2.81; Si -0.91 -1.61 -2.82; H 2.36 -2.51 -0.55; H -3.36 0.81 -0.53; C 2.99 -1.73 -0.96; C -2.99 1.75 -0.95; Si 1.01 -0.59 -3.68; H -3.74 -1.77 -0.55"}}, "clean_surface": {"band_edges_on_a_Γ_centred_3x3_mesh_from_the_vacuum_eV": {"r²SCAN+rVV10": [-3.96, -2.72], "HSE06+D3(BJ)": [-4.23, -2.56]}, "the_same_at_the_k_points_of_the_adatom's_runs,_which_can_miss_the_edges": {"r²SCAN+rVV10": [-3.96, -2.73], "HSE06+D3(BJ)": [-4.23, -2.56]}}, "free_atom": {"moment_muB": {"r²SCAN+rVV10": 2.0, "rev-vdW-DF2": 2.0, "PBEsol": 2.0, "HSE06+D3(BJ)": 2.0}}, "notes_on_the_results": {"doubts": ["The search in r²SCAN+rVV10 stopped at its limit of paths or time, with rival routes untraced, so a barrier may be too high.", "The search met a structure in which the atom has gone beneath the surface, or displaced or reacted with its atoms, and which is 2.13 eV lower in r²SCAN+rVV10. So any barriers are those of a metastable adatom, and the barrier to that structure, which wasn't calculated, may be lower.", "At the lowest site one C–H bond has gone from 1.09 to 2.58 Å, with that H 1.52 Å from the adatom. So the adsorption energy includes a partial or whole reaction with the surface, and a hop may break and remake such bonds."]}, "run_times": ["r²SCAN+rVV10 relaxation of a clean slab (99 atoms): 86 s on 16 vCPUs (AMD EPYC).", "search for sites and paths on the learned potential PET-MAD-S v1.6.0 (100 atoms): 190 s on 8 vCPUs (AMD EPYC).", "r²SCAN+rVV10 single points that steer the search in the DFT code, 22 runs (100 atoms): 116 to 571 s each on 16 vCPUs (AMD EPYC, AMD EPYC 9755, Intel Xeon).", "search for sites and paths on the learned potential PET-OMat-S v1.0.0, corrected to the DFT points so far (100 atoms): 12,958 s on 8 vCPUs (AMD EPYC).", "search for sites and paths on the learned potential PET-OMat-S v1.0.0, corrected to the DFT points so far, 12 runs (100 atoms): 5,066 to 21,048 s each on 16 vCPUs (AMD EPYC, Intel Xeon).", "r²SCAN+rVV10 points that settle a minimum, and its search for lower states, in the DFT code, 2 runs (100 atoms): 422 to 786 s each on 16 vCPUs (AMD EPYC, Intel Xeon).", "r²SCAN+rVV10 points that settle a saddle, and its search for lower states, in the DFT code, 4 runs (100 atoms): 216 to 350 s each on 16 vCPUs (AMD EPYC, Intel Xeon).", "r²SCAN+rVV10 single points that steer the search in the DFT code, 87 runs (100 atoms): 11 to 27 s each on one H100.", "r²SCAN+rVV10 points that settle a minimum, and its search for lower states, in the DFT code, 20 runs (100 atoms): 31 to 140 s each on one H100.", "r²SCAN+rVV10 points that settle a saddle, and its search for lower states, in the DFT code, 12 runs (100 atoms): 30 to 78 s each on one H100.", "search for sites between the caps, on the learned potential PET-MAD-S v1.6.0 (100 atoms): 66 s on 16 vCPUs (Intel Xeon).", "search for sites between the caps, on the learned potential PET-OMat-S v1.0.0 (100 atoms): 163 s on 16 vCPUs (Intel Xeon).", "r²SCAN+rVV10 single point of a clean slab, with the search for lower states, in the DFT code (99 atoms): 66 s on 16 vCPUs (AMD EPYC).", "r²SCAN+rVV10 states of a free atom in the DFT code (1 atoms): 153 s on 8 vCPUs (AMD EPYC).", "r²SCAN+rVV10 single point of a clean slab, for its band edges, in the DFT code (99 atoms): 8 s on one H200.", "rev-vdW-DF2 relaxation of a clean slab, 2 runs (99 atoms): 27 to 141 s each on 16 vCPUs (AMD EPYC).", "rev-vdW-DF2 points that settle a minimum, and its search for lower states, in the DFT code, 2 runs (100 atoms): 25 to 43 s each on one H100.", "PBEsol relaxation of a clean slab, 2 runs (99 atoms): 20 to 105 s each on 16 vCPUs (AMD EPYC, Intel Xeon).", "PBEsol points that settle a minimum, and its search for lower states, in the DFT code, 2 runs (100 atoms): 26 to 29 s each on one H100.", "rev-vdW-DF2 single point of a clean slab, with the search for lower states, in the DFT code (99 atoms): 82 s on 16 vCPUs (AMD EPYC).", "rev-vdW-DF2 states of a free atom in the DFT code (1 atoms): 146 s on 8 vCPUs (AMD EPYC).", "PBEsol single point of a clean slab, with the search for lower states, in the DFT code (99 atoms): 137 s on 16 vCPUs (Intel Xeon).", "PBEsol states of a free atom in the DFT code (1 atoms): 57 s on 8 vCPUs (AMD EPYC).", "HSE06+D3(BJ) single point of a clean slab, with the search for lower states, in the DFT code (99 atoms): 576 s on 32 vCPUs (AMD EPYC 9755).", "HSE06+D3(BJ) states of a free atom in the DFT code (1 atoms): 137 s on 8 vCPUs (AMD EPYC).", "HSE06+D3(BJ) single point of a clean slab, for its band edges, in the DFT code (99 atoms): 78 s on 32 vCPUs (AMD EPYC 9755).", "HSE06+D3(BJ) single points, with the search for lower states, in the DFT code (100 atoms): 22 s on one H100."]}